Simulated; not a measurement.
{"formula": "K2PdCl6", "space_group": "Fm-3m", "property": "effective masses", "method": {"name": "r²SCAN without spin–orbit coupling or phonons, as the bare bands' conductivity masses, averaged over each edge's carriers at 300 K", "program": "The DFT code and BoltzTraP2 26.3.1"}, "notes": ["The distance to the next band is the least at one k-point, among the states within 0.1 eV of the edge.", "Spin–orbit coupling splits a degenerate valence top, and in our tests on nine cubic crystals made the holes' density-of-states mass 1.8 times lighter.", "The remaining notes are on the crystal's structure and ground state.", "In our tests on compounds of Rh, Ir, Pd, Pt or Au with oxygen or a halogen, the gap in r²SCAN was typically 30 to 50% narrower than HSE06's, which may itself be too wide."], "caution": "Some of these results are doubtful; see the notes after them.", "structure": {"cell": {"a": 9.758}, "sites": [["K", "8c", 0.25, 0.25, 0.25], ["Pd", "4a", 0, 0, 0], ["Cl", "24e", 0.2385, 0, 0]], "relaxed_in": "r²SCAN", "starting_structure": "a measured one from the Crystallography Open Database"}, "values": {"electron_mass_mₑ": 0.72, "electron_density_of_states_mass_mₑ": 1.4, "effective_density_of_conduction_states_at_300_K_per_cm3": 4.3e+19, "conduction_bottom_at": "X", "distance_to_the_next_conduction_band_eV": 0.79, "hole_mass_mₑ": 1.9, "hole_density_of_states_mass_mₑ": 7.6, "effective_density_of_valence_states_at_300_K_per_cm3": 5.2e+20, "valence_top_at": "Γ", "distance_to_the_next_valence_band_eV": 0.0}, "ground_state": {"method": "r²SCAN", "program": "dft", "energy_above_hull_meV_per_atom": 0, "magnetic_order": "none"}, "notes_on_the_results": {"notes": ["Three bands meet at the valence top.", "The gap of these bands, 1.33 eV, is well under HSE06's with spin–orbit coupling, 2.23, so their edges may be other states than the real ones, or have other shapes."], "on_the_method": {"known_error": "These bands' gap is far from HSE06's, which our tests don't cover, and a light band's mass can then be off by a factor of two or more."}}, "run_times": {"this_property": ["r²SCAN single point with band energies, 2 runs (9 atoms, 4×4×4 k-mesh): 8 s (bands at 16 k-points) and 16 s (bands at 88 k-points) on 4 vCPUs (AMD EPYC).", "r²SCAN single point with band energies, 3 runs (9 atoms, 4×4×4 k-mesh): from 9 s (bands at 157 k-points) to 15 s (bands at 320 k-points) on 16 vCPUs (AMD EPYC), summing to 35 s.", "BoltzTraP2, band interpolation and Boltzmann transport (9 atoms, 7 bands, 229 irreducible k-points): 5 s on 4 vCPUs (AMD EPYC).", "Together these used 11 vCPU-minutes."]}}